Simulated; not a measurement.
{"formula": "Ta2O5", "space_group": "C2/c", "property": "point defect", "of": {"defect": "interstitial Co"}, "method": {"name": "HSE06 supercell at one k-point, with the atoms relaxed from where r²SCAN left them after a search in PBEsol, and corrected for its size, with r²SCAN's changes of energy in a larger supercell of 168 atoms", "program": "VASP 6.6.1, with our DFT code for the band gap and the permittivities, and pydefect 0.10.1 for the correction", "known_error": "Twelve levels of V to Ni in five semiconductors, none an oxide or halide, lay 0.2 eV too near the valence band on average and up to 0.75; those tests had no larger supercell and no relaxation in the hybrid. This method failed a later check on impurities of many sorts, though it would have passed without the cases in Ge. It missed 11 of 52 measured levels, and we allowed at most a fifth. With each missed one put at a band edge, it was off by 17% of the gap on average, and a guess of mid-gap by 24%. That leaves out 54 more, which it hadn't settled or hadn't been run for. Of the 33 in hosts other than Ge it missed 2, and was off by 9%, against that guess's 24%."}, "notes": ["Charges from +4 to +1 were calculated, in a supercell of 70 atoms whose images lie 9.7 Å apart. There, at one mean-value k-point, away from Γ, VASP relaxed 30 defect structures with PBEsol, and then, with r²SCAN, the best at each charge that the defect held. A relaxation stops, often at its first step in the second functional, once it is predicted to gain under 4 meV more in the first or 8 meV in the second, and that gain is counted. One that runs out of steps may have up to 50 meV left. The size correction (after Kumagai and Oba) uses a static permittivity of 20 to 47 by axis.", "Where Co has a partly filled d or f shell, its levels are less sure, since its starting structures and spins come from semilocal functionals, and a hybrid too can misplace such a shell.", "Only its likeliest places were calculated, so a lower one may have been missed. Only the nearest neighbours are listed, so longer bonds may be left out.", "In such a compound of Ta, HSE06's gap may be too wide as well as too narrow, and the levels' depths err with it.", "The remaining notes are on the crystal's structure and ground state.", "In a wide-gap oxide of Ti, V, Nb, Ta, Mo or W, the gap in r²SCAN is typically 0 to 15% below the measured edge of absorption, by our tests."], "caution": "Some of these results are doubtful; see the notes after them.", "structure": {"cell": {"a": 12.82, "b": 4.867, "c": 5.534, "beta": 103.83}, "sites": [["Ta", "8f", 0.1403, 0.2463, 0.2653], ["O", "4e", 0, 0.1032, 0.25], ["O", "8f", 0.1103, 0.4452, 0.975], ["O", "8f", 0.2049, 0.0707, 0.6276]], "relaxed_in": "r²SCAN", "starting_structure": "a calculated one from the Open Quantum Materials Database"}, "values": {"host_band_gap_eV": 4.7, "stable_charges": [4, 3, 2, 1, 0], "further_charges_may_be_stable": true, "transition_levels": [{"charges": "+4/+3", "above_valence_band_eV": 0.44, "below_conduction_band_eV": 4.27}, {"charges": "+3/+2", "above_valence_band_eV": 1.55, "below_conduction_band_eV": 3.16}, {"charges": "+2/+1", "above_valence_band_eV": 3.71, "below_conduction_band_eV": 0.99}, {"charges": "+1/0", "above_valence_band_eV": null, "below_conduction_band_eV": null}], "capture_of_a_carrier": {"charge_before": 1, "captures": "hole", "zero_phonon_line_eV": 3.71, "relaxation_energy_eV": 1.16, "mean_phonon_energy_meV": 57, "huang_rhys_factor": 20.4, "classical_barrier_to_nonradiative_capture_eV": 1.4, "emission_peak_if_radiative_eV": 2.55, "emission_width_at_300_K_eV": 0.68}}, "ground_state": {"method": "r²SCAN", "program": "our DFT code", "energy_above_hull_meV_per_atom": 0, "magnetic_order": "none"}, "notes_on_the_results": {"notes": ["VASP then relaxed the perfect cell and four of the defect's structures in HSE06, on the same lattice. The perfect cell's atoms moved by up to 0.04 Å, which gained 0.08 eV, and the defect's structures were given the same moves beforehand. The valence-band top is the perfect cell's highest level, moved by r²SCAN's step from its k-point to the true top. The gap of 4.70 eV is HSE06's by our DFT code on r²SCAN's structure, plus the 0.01 eV by which relaxing widened it at the cell's k-point. These values leave out spin–orbit coupling, which narrows the ground state's gap by 0.04 eV.", "With r²SCAN, VASP also relaxed the states that are stable or nearly so in a larger supercell, of 168 atoms whose images lie 12.8 Å apart, and corrected them likewise. That changed their energies by +0.24 eV at +4, +0.15 eV at +3, +0.01 eV at +2 and +0.01 eV at +1. HSE06 wasn't run in that cell, and its energies at those charges are given the same changes. A still larger cell might move a level by up to as much again, either way.", "As the Fermi level rises through the gap, the defect's charge goes from +4 to +3, then +2, then +1, then 0. (+4/+3) lies 0.44 eV above the valence-band top and 4.27 eV below the conduction-band bottom. (+3/+2) lies 1.55 eV above the valence-band top and 3.16 eV below the conduction-band bottom. (+2/+1) lies 3.71 eV above the valence-band top and 0.99 eV below the conduction-band bottom. (+1/0) isn't settled: at a charge of 0, a further electron may well be held like the one before it, but this method can't show by how much. It isn't known whether the defect can turn negative.", "Counting from the valence-band top, the study from r²SCAN's energies, in HSE06's gap of 4.69 eV on r²SCAN's structure, has (+4/+3) at 0.87 eV; (+3/+2) at 2.19 eV; (+2/+1) at 3.19 eV; (+1/0) not settled.", "At a charge of +3, it has 6 O at 1.86 to 1.96 Å. At a charge of +2, with three unpaired electrons and 90% of the atoms' spin on one Co, it has 6 O at 1.96 to 2.32 Å. At a charge of +4, with one unpaired electron and 87% of the atoms' spin on one Co, it has 6 O at 1.81 to 1.93 Å. At a charge of +1, with two unpaired electrons and 87% of the atoms' spin on one Co, it has 6 O at 2.02 to 2.16 Å.", "The defect's own relaxation in HSE06 gained 0.04 eV at +4, 0.02 eV at +3, 0.03 eV at +2 and 0.02 eV at +1.", "At a charge of +1 the defect can capture a hole from the valence-band top, which frees 3.71 eV. The atoms then move, by 3.5 amu^½ Å in mass-weighted distance, and give 1.16 eV to phonons, so the emission peaks at 2.55 eV. Of that relaxation, 0.38 eV is the correction for the cell's size, mostly for the ions' polarisation beyond it. The motion and its forces are only those within the cell. By the forces that set off that motion, the phonons' mean energy is 57 meV, and so the Huang–Rhys factor is 20. That makes the band 0.61 eV wide at half its height in the cold, and 0.68 eV at 300 K. The two states' parabolas cross 1.4 eV up, which is the classical barrier to capture without light. Any error in HSE06's gap passes into these energies. Stiff modes rule the phonons' mean energy, so the Huang–Rhys factor is a lower bound. This isn't the light of a transition within Co's own d or f shells, which wasn't calculated. In our one test, HSE06 put the emission of C in GaN 0.6 eV too low.", "The functionals r²SCAN and HSE06 agree that this defect can turn positive (a donor level), and that it is stable at a charge of +4, +3, +2, +1 and 0. A level counts here however deep it is, and needn't dope the crystal. Further charges may be stable in each. The defect has no settled list of charges in DD-RSH-CAM. Of the levels that can be compared, (+3/+2) differs most: r²SCAN and HSE06 put it 47% and 33% of the way up their gaps, and differ by 14% of the gap. Levels that aren't settled in r²SCAN, HSE06 or DD-RSH-CAM are left out of this comparison, and the functionals may differ more on those. These results aren't independent: each hybrid starts from r²SCAN's structures and spins and tries no other charge, and r²SCAN takes HSE06's band edges.", "Across a series of dopants between the atoms in this crystal, r²SCAN, HSE06 and DD-RSH-CAM mostly agree on the trend of the levels that all three give as values. Among 7 dopants, 13 pairs of those levels have the same charges and lie at least 5% of the gap apart in some functional, and all three put 11 of these pairs in the same order. That leaves out any level that one of them doesn't settle, on which they may agree less. On whether a dopant can turn positive, negative, both or neither anywhere in the gap, they agree for 6 of the 6 whose stable charges all three give."]}, "run_times": {"this_property": ["Our DFT code, r²SCAN single point (14 atoms, 60 k-points): 4 s on 4 vCPUs (AMD EPYC).", "Our DFT code, HSE06 single point with band energies (14 atoms, 36 k-points, bands at 7 k-points): 61 s on 16 vCPUs (AMD EPYC).", "Our DFT code, r²SCAN single point with band energies (14 atoms, 120 k-points, bands at 4 k-points): 8 s on 4 vCPUs (AMD EPYC).", "Our DFT code, r²SCAN DFPT Γ-point phonons, permittivity and Born charges with their ground state (14 atoms, 60 k-points, further k-points of its own for the field's response): 23 s on 16 vCPUs (AMD EPYC).", "pydefect, finite-size charge corrections, 47 runs: 2 to 4 s each on 4 vCPUs, summing to 1.7 min.", "Its runs, timed or not, include those on the perfect crystal, and the semilocal search for the defect's structures."]}}